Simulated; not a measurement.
{"formula": "K3Na2SnBi3", "space_group": "Ibca", "property": "relaxed structure and formation energy", "method": {"name": "r²SCAN+rVV10", "program": "dft", "known_error": "On compounds with a large volume per atom in our tests, it missed measured formation enthalpies by 0.06 eV per atom and volumes by 1.7% on average. Its competing phases and elements may have used any of our builds. Put on one zero, their energies agreed within 0.13 meV per atom in nine of ten, but about one magnetic run in fifty ended in another state."}, "notes": ["A learned potential took the relaxation's first steps, and DFT finished it. No distortion of lower symmetry was looked for, except any that an order of spins or orbitals brings, so the crystal may be unstable against one.", "The hull is built from a list of measured and predicted phases of these elements, in the same method. Most of those were relaxed by a learned potential and then loosely by DFT, which in a few left the potential's cell as it was.", "Without spin–orbit coupling, which lowers free atoms of Tl, Pb, Bi and Po, the cohesive energy is too high.", "A label such as K1 counts that element's sites, in the structure's order.", "Our list of phases has no other structure of this formula, so none was compared.", "Without spin–orbit coupling, the gap in r²SCAN+rVV10 of a compound of Pb, Bi or Po can be far wider than the real one, as it is in PbTe and Bi₂Te₃.", "With spin–orbit coupling a gap in r²SCAN+rVV10 is usually too narrow, so it needn't be nearer the real one than the gap without."], "caution": "Some of these results are doubtful; see the notes after them.", "values": {"formation_energy_eV_per_atom": -0.492, "energy_above_hull_meV_per_atom": 0, "cohesive_energy_eV_per_atom": 2.29, "band_gap_eV": 0.3, "gap_is_direct": true, "least_direct_gap_eV": 0.3, "density_g_per_cm3": 4.68, "volume_Å3_per_atom": 35.82, "magnetic_order": "none", "formation_energy_with_spin_orbit_eV_per_atom": -0.497, "band_gap_with_spin_orbit_eV": 0.0, "states_at_fermi_level_with_spin_orbit_per_eV_per_atom": null, "dimensions_of_bonding": 3, "is_polar": false, "nearest_neighbours_Å": {"Sn–Bi": 2.95, "Na–Bi": 3.12, "K–Bi": 3.59}, "neighbours": {"K1": "5 Bi (2 at 3.59, 2 at 3.76 and 1 at 3.77 Å), 2 Sn at 3.85 Å, 2 Na at 3.91 Å and 4 K (2 at 4.40 and 2 at 4.42 Å)", "K2": "5 Bi at 3.63 to 3.87 Å, 3 Na (1 at 3.68, 1 at 3.72 and 1 at 3.99 Å), 1 Sn at 3.95 Å and 4 K (1 at 4.42, 2 at 4.44 and 1 at 4.48 Å)", "Na1": "4 Bi (2 at 3.14 and 2 at 3.36 Å), 3 Na (1 at 3.41 and 2 at 3.57 Å), 1 Sn at 3.65 Å and 4 K (2 at 3.72 and 2 at 3.99 Å)", "Na2": "4 Bi (2 at 3.12 and 2 at 3.20 Å), 1 Na at 3.41 Å, 3 Sn (2 at 3.57 and 1 at 3.66 Å) and 4 K (2 at 3.68 and 2 at 3.91 Å)", "Sn": "4 Bi (2 at 2.95 and 2 at 3.05 Å), 4 Na (2 at 3.57, 1 at 3.65 and 1 at 3.66 Å) and 4 K (2 at 3.85 and 2 at 3.95 Å)", "Bi1": "2 Sn at 3.05 Å, 2 Na at 3.12 Å and 5 K (2 at 3.75, 2 at 3.76 and 1 at 3.77 Å)", "Bi2": "1 Sn at 2.95 Å, 3 Na (1 at 3.14, 1 at 3.20 and 1 at 3.36 Å) and 5 K at 3.59 to 3.87 Å"}, "lowest_mixture_of_other_formulas": [{"formula": "K2SnBi", "space_group": "Pbcm", "share_of_atoms": 0.444, "formation_energy_eV_per_atom": -0.458, "structure_is_from": "the Materials Project"}, {"formula": "KBi", "space_group": "P2_1/c", "share_of_atoms": 0.222, "formation_energy_eV_per_atom": -0.477, "structure_is_from": "the Materials Project"}, {"formula": "Na3Bi", "space_group": "P6_3/mmc", "share_of_atoms": 0.222, "formation_energy_eV_per_atom": -0.495, "structure_is_from": "the Materials Project"}, {"formula": "NaBi", "space_group": "P4/mmm", "share_of_atoms": 0.111, "formation_energy_eV_per_atom": -0.387, "structure_is_from": "the Materials Project"}], "energy_above_that_mixture_meV_per_atom": -30}, "structure": {"cell": {"a": 7.137, "b": 16.844, "c": 21.451}, "sites": [["K", "8d", 0.25, 0.0766, 0], ["K", "16f", 0.2171, 0.0783, 0.3343], ["Na", "8e", 0, 0.25, 0.2528], ["Na", "8e", 0, 0.25, 0.412], ["Sn", "8e", 0, 0.25, 0.0825], ["Bi", "8d", 0.25, 0.3529, 0], ["Bi", "16f", 0.2124, 0.1371, 0.1601]], "relaxed_in": "r²SCAN+rVV10", "before_relaxation": {"source": "a calculated one from the Materials Project", "space_group": "Ibca", "cell": {"a": 7.268, "b": 17.283, "c": 21.812}, "sites": [["K", "8d", 0.25, 0.0761, 0], ["K", "16f", 0.2217, 0.0772, 0.3351], ["Na", "8e", 0, 0.25, 0.2528], ["Na", "8e", 0, 0.25, 0.412], ["Sn", "8e", 0, 0.25, 0.0824], ["Bi", "8d", 0.25, 0.3517, 0], ["Bi", "16f", 0.2126, 0.1381, 0.1599]]}}, "notes_on_the_results": {"notes": ["The values with spin–orbit coupling rest on a further run, with no atom moved. All the others leave it out. Its states at the Fermi level have no value with spin–orbit coupling, since the mesh of k-points doesn't resolve so few.", "With a gap as narrow as this crystal's, r²SCAN+rVV10 can put the wrong valley lowest, as it does in Ge.", "The formation energy is relative to bcc K, bcc Na, grey Sn and rhombohedral Bi.", "The relaxed crystal is itself among the listed phases, one from the Materials Project, and the Materials Project or the COD lists a sample in its space group.", "No moments survive from a start with parallel spins.", "The band gap is direct, at Γ.", "With spin–orbit coupling any gap is at most 0.03 eV."]}, "run_times": {"relaxation_and_ground_state": ["The learned potential PET-MAD, first guess at the structure, which DFT may not use (36 atoms): 11 s on 4 vCPUs (AMD EPYC).", "r²SCAN+rVV10 single point, 2 runs (36 atoms, 16 k-points): 26 s and 66 s (spin-polarised) on 4 vCPUs (AMD EPYC 9R45).", "r²SCAN+rVV10 single point, 2 runs (36 atoms, 16 k-points, light settings): 17 s and 28 s (spin-polarised) on 16 vCPUs (AMD EPYC).", "r²SCAN+rVV10 relaxation (36 atoms, 24 k-points, 7 steps): 3.0 min on 4 vCPUs (Intel Xeon 6975P-C).", "r²SCAN+rVV10 relaxation (36 atoms, 40 k-points, 2 steps): 32 s on 16 vCPUs (AMD EPYC).", "r²SCAN+rVV10 single point with band energies, 2 runs (36 atoms, 24 k-points): 74 s (bands at 4 k-points) and 77 s (bands at 25 k-points) on 4 vCPUs (Intel Xeon).", "r²SCAN+rVV10+SOC single point with band energies (36 atoms, 16 k-points, bands at 8 k-points): 4 s on one H100 GPU.", "r²SCAN+rVV10+SOC single point with density of states (36 atoms, 24 k-points, 192-point k-mesh for the density of states): 39 min on 16 vCPUs (AMD EPYC).", "Together these used 11 vCPU-hours and 4 s of an H100."]}}